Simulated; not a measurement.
{"formula": "CaGe2O5", "space_group": "Pbam", "property": "band gap under pressure", "method": {"name": "r²SCAN, from cells of slightly less and more volume with the shape and atoms relaxed, at 0 K", "program": "dft", "known_error": "In our tests of r²SCAN on nine mostly stiff crystals without moments, the gap's dE/d ln V was on average 1.0 eV from the measured one and its dE/dP 7 meV per GPa, though a soft crystal's error per GPa can be many times that."}, "notes": ["The remaining notes are on the crystal's structure and ground state.", "The measured crystal that matches it was made under high pressure, and may be only metastable at normal pressure.", "The gap in r²SCAN is typically 20 to 30% too narrow, by our tests."], "values": {"gap_slope_with_pressure_meV_per_GPa": 63.4, "gap_slope_with_log_volume_eV": -10.3, "least_direct_gap_slope_with_log_volume_eV": -10.6, "hydrostatic_bulk_modulus_GPa": 162}, "structure": {"cell": {"a": 7.314, "b": 8.294, "c": 5.722}, "sites": [["Ca", "4g", 0.1352, 0.3337, 0], ["Ge", "4e", 0, 0, 0.2466], ["Ge", "4h", 0.1086, 0.6458, 0.5], ["O", "4f", 0, 0.5, 0.2918], ["O", "4g", 0.1573, 0.0552, 0], ["O", "4h", 0.1567, 0.0719, 0.5], ["O", "8i", 0.1057, 0.7926, 0.2602]], "relaxed_in": "r²SCAN", "starting_structure": "a measured one from the Crystallography Open Database"}, "ground_state": {"method": "r²SCAN", "program": "dft", "energy_above_hull_meV_per_atom": 0, "band_gap_eV": 3.77, "magnetic_order": "none"}, "notes_on_the_results": {"notes": ["With 2% less and more volume (steps of 0.02 in ln V), and the shape and atoms relaxed, the pressure changes by +3.37 and −3.11 GPa, which is a bulk modulus of 162 GPa. Each 1% of volume changes a by 0.53%, b by 0.21% and c by 0.26%.", "The r²SCAN gap changes by +206 meV when squeezed and by −205 meV when stretched, so dE/d ln V is −10.26 eV and dE/dP is 63.4 meV per GPa.", "The least direct gap changes by +214 meV when squeezed and by −212 meV when stretched, so its dE/d ln V is −10.63 eV and its dE/dP is 65.7 meV per GPa."]}, "run_times": {"this_property": ["r²SCAN relaxation in a fixed cell, 6 runs (32 atoms, 120 k-points): from 18 s (2 steps) to 33 s (5 steps) on 16 vCPUs (AMD EPYC), summing to 2.5 min.", "r²SCAN single point with band energies, 3 runs (32 atoms): from 15 s (24 k-points, bands at 47 k-points) to 18 s (36 k-points, bands at 50 k-points) on 16 vCPUs (AMD EPYC), summing to 50 s.", "Together these used 53 vCPU-minutes."]}}